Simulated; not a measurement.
{"material": "amorphous Ti₉₁Al₉ oxide", "nominal_atomic_percent": {"Al": 3.05, "O": 66.16, "Ti": 30.8}, "how_its_cells_were_made": "The learned potential PET-MAD-S 1.6 cooled 6 melts of about 100 atoms (starting temperature 2800 to 3200 K) at 61 to 71 K/ps, with its pressure corrected to DFT's, to 45% of their starting temperature, and then to 300 K in a few ps. VASP, in r²SCAN+rVV10 without spin, then relaxed each glass's atoms and volume at 0 K. Springs kept the hot anions from pairing. So fast a quench leaves more disorder than a real glass has, and the composition may really crystallise or unmix.", "cell": "Number 1 of 6. One cell's values scatter about the glass's.", "atoms_in_the_cell": {"Al": 4, "O": 68, "Ti": 31}, "structure": {"method": "A learned potential's quench, last relaxed in r²SCAN+rVV10 by our DFT code.", "cubic_cell_side_angstrom": 10.385, "positions_angstrom": {"Al": [[6.04, 2.36, 7.7], [3.88, 4.58, 5.86], [1.29, 5.53, 7.11], [1.15, 7.95, 5.72]], "O": [[9.17, 9.47, 8.96], [7.33, 5.28, 10.34], [9.23, 3.08, 1.97], [7.6, 6.2, 3.07], [6.81, 7.71, 1.01], [9.11, 7.45, 10.12], [10.0, 1.49, 8.63], [2.05, 2.13, 4.79], [8.99, 2.73, 5.81], [3.02, 5.84, 2.7], [4.6, 1.46, 4.41], [4.49, 8.92, 6.89], [3.26, 0.65, 6.6], [6.36, 3.67, 6.45], [9.71, 8.95, 1.69], [7.44, 9.64, 2.36], [0.71, 3.75, 7.24], [2.34, 7.26, 4.49], [4.8, 4.1, 4.46], [1.38, 7.58, 10.12], [1.34, 4.18, 2.57], [1.79, 9.8, 8.51], [3.7, 3.22, 6.96], [1.16, 10.02, 0.44], [3.35, 2.78, 2.48], [8.85, 0.64, 0.68], [1.93, 8.25, 2.01], [9.54, 3.69, 9.78], [2.19, 4.88, 5.52], [5.48, 3.96, 8.67], [0.03, 6.21, 8.34], [2.37, 2.17, 8.69], [9.71, 4.61, 4.16], [2.93, 5.36, 8.16], [4.82, 5.98, 6.35], [3.54, 0.1, 10.14], [3.91, 8.13, 9.21], [2.11, 4.21, 0.11], [0.63, 0.97, 6.47], [5.42, 4.47, 1.97], [7.54, 6.15, 5.78], [6.54, 10.05, 10.18], [4.28, 3.01, 0.17], [5.27, 7.08, 3.49], [0.13, 6.73, 3.11], [6.01, 1.22, 6.26], [4.81, 0.64, 1.85], [10.17, 5.59, 0.81], [7.73, 2.19, 8.35], [6.27, 9.39, 4.57], [4.49, 5.62, 0.11], [2.19, 7.32, 7.05], [3.72, 9.51, 3.99], [8.47, 8.2, 4.19], [1.65, 0.58, 2.8], [8.45, 10.32, 6.02], [0.2, 6.41, 5.63], [10.38, 8.64, 7.0], [4.22, 8.14, 1.25], [6.77, 2.41, 0.35], [9.64, 0.91, 3.57], [0.86, 9.33, 4.72], [5.9, 6.77, 8.45], [7.19, 3.9, 3.96], [7.29, 1.55, 3.92], [5.01, 1.19, 8.6], [0.72, 1.95, 0.66], [8.3, 4.83, 7.89]], "Ti": [[0.38, 3.82, 1.08], [9.28, 3.22, 7.44], [3.49, 1.11, 2.99], [4.83, 10.19, 5.41], [3.27, 4.32, 1.57], [8.01, 9.19, 0.49], [5.28, 0.99, 0.15], [7.95, 10.23, 4.24], [3.97, 7.14, 7.56], [3.43, 7.81, 3.13], [0.28, 7.41, 1.41], [8.93, 6.4, 4.54], [5.94, 4.11, 0.16], [9.01, 5.58, 9.66], [0.8, 0.65, 4.56], [6.63, 5.44, 7.18], [8.82, 3.06, 3.78], [8.52, 2.15, 10.08], [1.41, 5.57, 3.91], [0.11, 8.02, 8.79], [0.09, 0.4, 1.72], [6.89, 7.98, 3.02], [1.24, 1.01, 9.48], [5.31, 7.19, 10.29], [2.72, 8.81, 0.29], [5.95, 5.24, 3.46], [6.04, 2.57, 4.89], [2.06, 2.3, 6.54], [3.45, 3.75, 8.96], [9.62, 10.31, 7.34], [3.67, 10.2, 8.15]]}}, "density": {"method": "The volume that VASP's r²SCAN+rVV10 gave after the learned potential's quench.", "known_error": "It was 4% from the measured density (root mean square) in 45 oxide glasses and dense films.", "g_per_cm3": 3.97}, "thermal_conductivity": {"method": "Calculated by the harmonic theory of Allen and Feldman, in r²SCAN+rVV10 without spin, by our plane-wave PAW DFT code. That relaxed the cell's atoms again at its volume, to 0.003 eV/Å, and found its force constants by perturbation theory, at 500 eV and Γ. They were interpolated to 4×4×4 wavevectors, with the long-ranged forces of the Born charges. A mode's diffusivity sums its couplings to the others by the heat flux, and we gave that sum's delta function a Gaussian's standard deviation of 1.2 meV, which is four spacings of the lower half of the modes. The modes have Bose–Einstein statistics, and the structure is frozen at every temperature. Anharmonicity, the long free paths of sound waves, any electrons' heat and a film's interfaces are left out.", "known_error": "It usually reads low, and it failed its check on films. For about 55 bulk oxide glasses at room temperature, it gave a median 0.8 of the measured value, and 0.65 to 1.1 for eight in ten. About a quarter of those were measured as diffusivities, which we multiplied by our own heat capacities. For 19 oxide and nitride films the median was 0.8 too, but that range was 0.5 to 1.6, and it predicted the changes between one laboratory's films no better than assuming none. In–Zn and In–Ga–Zn oxides read 0.45 to 0.75, and no oxide of Hf or Zr could be checked. Other temperatures are nearly unchecked, and the cold values can be much lower still, as Si₃N₄'s was at 100 K.", "cautions": ["Some of these results are doubtful; see the notes after them."], "at_300_k_w_per_m_k": 1.36, "along_x_y_and_z_at_300_k_w_per_m_k": [1.29, 1.4, 1.38], "by_temperature_w_per_m_k": {"100 K": 0.555, "150 K": 0.857, "200 K": 1.08, "250 K": 1.24, "300 K": 1.36, "400 K": 1.5, "500 K": 1.58, "600 K": 1.63}, "notes_on_the_results": {"cautions": ["In this cell, some interpolated modes away from Γ are imaginary, and are left out."]}}, "dielectric_response": {"method": "Perturbation theory in r²SCAN+rVV10 by our DFT code, on a shifted 2×2×2 mesh, with the ions' part from the harmonic modes at Γ. One soft mode can dominate that part in a cell.", "known_error": "These weren't themselves checked against measurements. In 356 oxide cells both constants were a median 2% above those of a method in VASP, whose static constant erred by about 25% against measured oxides. That one was 1.6 to 1.8 times too high for five of nine films with much La or Zr, and only 0.4 to 0.6 of the four highest measured constants, those of Nb₂O₅, SrTa₂O₆, LaLuO₃ and a bismuth borate.", "electronic_dielectric_constant": 5.65, "static_dielectric_constant": 39.2, "mean_born_charges_e": {"Al": 3.5, "O": -2.64, "Ti": 5.35}}, "run_times": ["r²SCAN+rVV10 relaxation, perturbation theory with a field and Allen–Feldman sums in our DFT code (103 atoms): 569 s on 16 vCPUs (AMD EPYC)."]}